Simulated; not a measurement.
{"formula": "SrBi2O4", "space_group": "C2/m", "property": "point defect", "of": {"defect": "Sn on Bi's site", "site": ["Bi", "4i", 0.4248, 0, 0.7258]}, "method": {"name": "HSE06 supercell at one k-point, with the atoms relaxed from where r²SCAN+rVV10 left them after a search in PBEsol, and corrected for its size, with r²SCAN+rVV10's changes of energy in a larger supercell of 140 atoms", "program": "VASP 6.6.1, with our DFT code for the band gap and the permittivities, and pydefect 0.10.1 for the correction", "known_error": "Twenty donors' levels were 0.13 eV from measured ones on average, but the eight deeper than 0.1 eV were 0.3 off and the worst 1.2; those tests had no larger supercell and no relaxation in the hybrid."}, "notes": ["Only the nearest neighbours are listed, so longer bonds may be left out. An element's sites are numbered in the order in which the structure lists them.", "In such a compound of Bi, HSE06's gap may be too wide as well as too narrow, and the levels' depths err with it.", "The remaining notes are on the crystal's structure and ground state.", "Without spin–orbit coupling, a wide gap in r²SCAN+rVV10 of an oxide of Bi is typically within about 10% of the measured edge of absorption.", "With spin–orbit coupling a gap in r²SCAN+rVV10 is usually too narrow, so it needn't be nearer the real one than the gap without."], "values": {"host_band_gap_eV": 3.78, "stable_charges": [1, -1], "transition_levels": [{"charges": "+1/-1", "above_valence_band_eV": 2.1, "below_conduction_band_eV": 1.68}]}, "structure": {"cell": {"a": 19.22, "b": 4.328, "c": 5.991, "beta": 93.55}, "sites": [["Sr", "4i", 0.2349, 0, 0.2605], ["Bi", "4i", 0.101, 0, 0.8121], ["Bi", "4i", 0.4248, 0, 0.7258], ["O", "4i", 0.0914, 0, 0.1713], ["O", "4i", 0.2056, 0, 0.8501], ["O", "4i", 0.3267, 0, 0.5764], ["O", "4i", 0.4057, 0, 0.0739]], "relaxed_in": "r²SCAN+rVV10", "starting_structure": "a calculated one from the Materials Project"}, "ground_state": {"method": "r²SCAN+rVV10", "program": "our DFT code", "energy_above_hull_meV_per_atom": 0, "magnetic_order": "none"}, "notes_on_the_results": {"notes": ["Charges from +1 to −1 were calculated, in a supercell of 56 atoms whose images lie 10.5 Å apart. There, at one mean-value k-point, away from Γ, VASP relaxed 22 defect structures with PBEsol, and then, with r²SCAN+rVV10, the best at each charge that the defect held. A relaxation stops, often at its first step in the second functional, once it is predicted to gain under 4 meV more in the first or 8 meV in the second, and that gain is counted. One that runs out of steps may have up to 50 meV left. The size correction (after Kumagai and Oba) uses a static permittivity of 9 to 26 by axis. Each of two sites of Bi had its own search through the charges. The numbers here are for the site Bi2, on which the defect costs least in r²SCAN+rVV10, to within 0.05 eV, at a charge of +1.", "VASP then relaxed the perfect cell and three of the defect's structures in HSE06, on the same lattice but without dispersion forces. The perfect cell's atoms moved by up to 0.07 Å, which gained 0.13 eV, and the defect's structures were given the same moves beforehand. The valence-band top is the perfect cell's highest level, moved by r²SCAN's step from its k-point to the true top. The gap of 3.78 eV is HSE06's by our DFT code on r²SCAN's structure, plus the 0.05 eV by which relaxing widened it at the cell's k-point. These values leave out spin–orbit coupling, which narrows the ground state's gap by 0.17 eV.", "With r²SCAN+rVV10, VASP also relaxed the states that are stable or nearly so in a larger supercell, of 140 atoms whose images lie 14.5 Å apart, and corrected them likewise. That changed their energies by +0.07 eV at +1, +0.01 eV at 0 and 0.00 eV at −1. HSE06 wasn't run in that cell, and its energies at those charges are given the same changes.", "As the Fermi level rises through the gap, the defect's charge goes from +1 to −1. (+1/−1) lies 2.10 eV above the valence-band top and 1.68 eV below the conduction-band bottom. It takes more than one electron at once (negative U), and there the charge 0 lies 0.21 eV higher.", "Counting from the valence-band top, the study from r²SCAN+rVV10's energies, in HSE06's gap of 3.73 eV on r²SCAN's structure, has (+1/−1) at 2.08 eV.", "At a charge of −1, it has 4 O at 2.00 to 2.30 Å, where Bi had 4 O at 2.02 to 2.27 Å. At a charge of +1, it has 5 O at 1.95 to 2.10 Å, where Bi had 4 O at 2.02 to 2.27 Å, and lies 0.5 Å off the site, and 2 O atoms have moved 1.0 to 1.1 Å off their sites.", "The defect's own relaxation in HSE06 gained 0.05 eV at +1, 0.01 eV at 0 and 0.01 eV at −1.", "The following capture's numbers are only for information, and aren't settled, since one of its two states isn't counted as stable. At a charge of −1 the defect can capture a hole from the valence-band top, which frees 1.89 eV. The atoms then move, by 4.2 amu^½ Å in mass-weighted distance, and give 0.87 eV to phonons, so the emission peaks at 1.02 eV. Of that relaxation, 0.27 eV is the correction for the cell's size, mostly for the ions' polarisation beyond it. The motion and its forces are only those within the cell. By the forces that set off that motion, the phonons' mean energy is 41 meV, and so the Huang–Rhys factor is 21. That makes the band 0.45 eV wide at half its height in the cold, and 0.55 eV at 300 K. The two states' parabolas cross 0.30 eV up, which is the classical barrier to capture without light. Any error in HSE06's gap passes into these energies. This capture is at the level (0/−1), 1.89 eV above the valence-band top and 1.89 eV below the conduction-band bottom. That isn't among the levels above, since the state at a charge of 0 misses being stable by 0.21 eV where it comes nearest. In that state, with one unpaired electron and 60% of the atoms' spin on one Sn and one O, it has 4 O at 1.95 to 2.15 Å, where Bi had 4 O at 2.02 to 2.27 Å.", "The levels on the other site are only for information, and are from r²SCAN+rVV10's energies in the first supercell, counted from HSE06's valence-band top. On Bi1 it costs 0.52 eV more in mid-gap, and has (+1/0) at 1.49 eV; (0/−1) at 1.79 eV."]}, "run_times": {"this_property": ["Our DFT code, r²SCAN single point, 2 runs (14 atoms): 7 s (36 k-points) and 18 s (160 k-points) on 4 vCPUs (AMD EPYC).", "Our DFT code, r²SCAN single point with band energies (14 atoms, 36 k-points, bands at 94 k-points): 7 s on 16 vCPUs (AMD EPYC).", "Our DFT code, r²SCAN single point with band energies, 3 runs (14 atoms): from 8 s (100 k-points, bands at 4 k-points) to 13 s (36 k-points, bands at 32 k-points) on 4 vCPUs (AMD EPYC), summing to 32 s.", "Our DFT code, HSE06 single point with band energies (14 atoms, 25 k-points, bands at 9 k-points): 52 s on 16 vCPUs (AMD EPYC).", "Our DFT code, r²SCAN DFPT Γ-point phonons, permittivity and Born charges with their ground state (14 atoms, 36 k-points, further k-points of its own for the field's response): 56 s on 4 vCPUs (AMD EPYC 9R45).", "pydefect, finite-size charge corrections, 32 runs: 2 to 7 s each on 4 vCPUs (AMD EPYC), summing to 1.9 min.", "Its runs, timed or not, include those on the perfect crystal, and the semilocal search for the defect's structures."]}}